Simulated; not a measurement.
{"formula": "YTiO3F", "space_group": "C2/m", "property": "Seebeck coefficient against doping and temperature", "of": {"carriers": "electrons"}, "method": {"name": "Boltzmann equation at a constant relaxation time, on r²SCAN's bands with spin–orbit coupling", "program": "The DFT code and BoltzTraP2 26.3.1", "known_error": "In our only tests with gaps over 1 eV in r²SCAN, on three oxides and TiCoSb, whose gaps reach 2.2 eV, it fell short of all 14 measured coefficients, typically by a third. Our checks add no k-points between the lines that a note describes, so a value can occasionally be off by several times what they show, above all where many bands cross near an edge, as in a supercell."}, "notes": ["Each mass is that of one parabolic band with as many electrons and the same conductivity or Seebeck coefficient.", "While one sign of carrier conducts, the coefficient depends on how the relaxation time changes with energy, and not on its length. The second set of values has scattering in proportion to the density of states, which in doped crystals missed measurements by more, nearly always falling short, and sometimes had the wrong sign.", "Doping only moves the Fermi level in the static crystal's bands, which is crude at 10²¹ per cm³. Phonon drag and polarons are left out, and whether the crystal can be so doped or so heated isn't calculated.", "The remaining notes are on the crystal's structure and ground state.", "In a wide-gap oxide of Ti, V, Nb, Ta, Mo or W, the gap in r²SCAN is typically 0 to 15% below the measured edge of absorption, by our tests."], "caution": "Some of these results are doubtful; see the notes after them.", "values": {"net_doping_per_cm3": [1e+18, 1e+19, 1e+20, 1e+21], "seebeck_coefficient_microvolt_per_K": {"300 K": [-746, -547, -348, -143], "600 K": [-779, -580, -381, -177], "900 K": [-799, -601, -402, -200]}, "seebeck_coefficient_with_scattering_by_density_of_states_microvolt_per_K": {"300 K": [-773, -574, -376, -176], "600 K": [-798, -600, -401, -193], "900 K": [-802, -604, -404, -197]}, "seebeck_coefficient_by_axis_microvolt_per_K": {"best conducting": {"300 K": [-749, -550, -351, -145], "600 K": [-780, -581, -382, -177], "900 K": [-799, -601, -402, -199]}, "second": {"300 K": [-653, -454, -254, -37], "600 K": [-715, -516, -318, -135], "900 K": [-835, -637, -442, -282]}, "third": {"300 K": [-656, -458, -258, -47], "600 K": [-719, -520, -322, -129], "900 K": [-776, -578, -379, -179]}}, "conductivity_over_relaxation_time_1e18_per_ohm_m_s": {"300 K": [0.0053, 0.053, 0.53, 5.1], "600 K": [0.0049, 0.049, 0.49, 4.7], "900 K": [0.0044, 0.044, 0.44, 4.2]}, "conductivity_over_relaxation_time_by_axis_1e18_per_ohm_m_s": {"best conducting": {"300 K": [0.015, 0.15, 1.5, 15], "600 K": [0.014, 0.14, 1.4, 14], "900 K": [0.013, 0.13, 1.3, 12]}, "second": {"300 K": [0.00035, 0.0035, 0.033, 0.18], "600 K": [0.00016, 0.0016, 0.016, 0.11], "900 K": [0.00013, 0.0013, 0.013, 0.12]}, "third": {"300 K": [0.00015, 0.0014, 0.014, 0.076], "600 K": [7.1e-05, 0.00071, 0.0068, 0.05], "900 K": [5.3e-05, 0.00053, 0.0052, 0.042]}}, "fermi_level_above_the_conduction_band_bottom_eV": {"300 K": [-0.17, -0.11, -0.05, 0.02], "600 K": [-0.38, -0.26, -0.14, 0.0], "900 K": [-0.59, -0.42, -0.23, -0.04]}, "conductivity_mass_in_electron_masses": {"300 K": [5.3, 5.3, 5.3, 5.5], "600 K": [5.8, 5.8, 5.8, 5.9], "900 K": [6.4, 6.4, 6.4, 6.7]}, "seebeck_mass_in_electron_masses": {"300 K": [7.1, 7.0, 6.9, 5.7], "600 K": [4.6, 4.5, 4.5, 3.9], "900 K": [3.6, 3.6, 3.5, 3.2]}, "highest_power_factor_over_relaxation_time_1e10_W_per_m_K2_s": {"300 K": 11, "600 K": 15, "900 K": 17}, "doping_at_that_power_factor_per_cm3": {"300 K": 6e+20, "600 K": 9e+20, "900 K": 1e+21}, "seebeck_coefficient_at_that_power_factor_microvolt_per_K": {"300 K": -186, "600 K": -191, "900 K": -200}, "gap_of_these_bands_eV": 3.97}, "structure": {"cell": {"a": 9.974, "b": 3.73, "c": 9.06, "beta": 105.25}, "sites": [["Y", "4i", 0.2376, 0, 0.1812], ["Ti", "4i", 0.384, 0, 0.5801], ["O", "4i", 0.1736, 0, 0.4306], ["O", "4i", 0.3625, 0, 0.779], ["O", "4i", 0.4256, 0, 0.3678], ["F", "4i", 0.1595, 0, 0.9232]], "relaxed_in": "r²SCAN", "starting_structure": "a calculated one, made by putting other elements into a structure from the Materials Project or the Crystallography Open Database and relaxing it with the learned potential PET-OMat"}, "ground_state": {"method": "r²SCAN", "program": "dft", "energy_above_hull_meV_per_atom": 38, "magnetic_order": "none"}, "notes_on_the_results": {"notes": ["The electrons are so heavy that they may hop rather than move in bands, which the calculation assumes.", "The bands have a gap of 3.97 eV, against a gap of 3.97 eV without spin–orbit coupling.", "Within 0.3 eV of their bottom, the conduction bands have minima at the zone-boundary point k = (1, 0, 0) (one valley) and at Γ (one valley, 0.24 eV higher). Here k is in the reciprocal axes of the conventional cell. Valleys with a barrier of under 15 meV between them count as one. Where two bands cross, the interpolation can make the crossing look like a valley.", "The sums count the calculated bands' states within 1.2 eV of the band edges, with BoltzTraP2's limit on the Fermi function's argument (fd._FD_XMAX) set to 60. For the second set, our script finds the mean squared velocity at each energy in bins of 0.005 meV, on up to eight randomly shifted k-meshes.", "BoltzTraP2 interpolated the bands from 2,257 k-points that symmetry leaves distinct, and misses further points near the edges by about 1 meV. The crystal's lattice planes lie up to 8.7 Å apart, so each k-point near a band edge was put on a line of 16 across the zone, at right angles to those planes. As a check, the sums were repeated with lines of half as many, and with a Fourier series that is smoother from one line to the next, each time with other random shifts. That changes the given tables of Seebeck coefficients and conductivities by 1% or less, with a coefficient's size taken as at least 86 μV/K and at most 500.", "The values without an axis are for grains of all orientations side by side. In so low a symmetry the axes are the conductivity's principal ones, which are found anew at each doping and temperature. It can conduct under 5% as well along the second and along the third as it does at best, so the coefficient there is of little use.", "The highest power factor is sought among the dopings of 10¹⁷ to 10²¹ per cm³ that give the coefficient the carriers' own sign, and leave the Fermi level within 0.5 eV of the gap. At 900 K it is still rising at one of those limits."]}, "run_times": {"this_property": ["r²SCAN+SOC single point with band energies, 2 runs (12 atoms, 72 k-points): 15 s (bands at 69 k-points) and 18 s (bands at 189 k-points) on 16 vCPUs (AMD EPYC).", "r²SCAN+SOC single point with band energies, 9 runs (12 atoms, 72 k-points): from 26 s to 2.2 min (both of those: bands at 228 k-points) on 16 vCPUs (Intel Xeon), summing to 6.8 min.", "BoltzTraP2, band interpolation and Boltzmann transport, 3 runs (12 atoms, 13 bands): from 29 s (1,133 irreducible k-points) to 58 s (2,257 irreducible k-points) on 4 vCPUs, summing to 2.3 min.", "BoltzTraP2, band interpolation and search for valleys (12 atoms, 13 bands, 218 irreducible k-points): 3 s on 4 vCPUs (AMD EPYC).", "Together these used 2.1 vCPU-hours."]}}